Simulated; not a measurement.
{"formula": "TiSnO3", "space_group": "I4/m", "property": "refractive index and optical absorption", "method": {"name": "r²SCAN+rVV10 by independent particles, moved to HSE06's gap, without excitons, local fields, phonons or spin–orbit coupling", "program": "dft", "known_error": "In our tests on 54 crystals with direct gaps over 1.2 eV, it missed the refractive index measured below the gap by 3% on average, while Abbe numbers were about a quarter too high, and absorption near the edge was often only half the measured."}, "notes": ["Local fields would lower the index and the absorption most for light polarised perpendicular to its chains.", "The onsets share the error of HSE06's gap. In our tests on 25 oxides of early transition metals to which it gave 2 to 4 eV, HSE06 missed the measured gap, mostly an edge of absorption, by 0.4 eV on average, and was usually too wide.", "Coordinates of k are in the reciprocal axes of the conventional cell.", "The remaining notes are on the crystal's structure and ground state.", "The gap in r²SCAN+rVV10 is typically 20 to 30% too narrow, by our tests."], "values": {"refractive_index_at_long_wavelengths": 2.36, "electronic_permittivity": 5.56, "refractive_index_at_589_nm": 2.52, "refractive_index_at_589_nm_by_polarisation": {"across c": 2.53, "along c": 2.49}, "birefringence_at_long_wavelengths": 0.06, "birefringence_at_589_nm": 0.035, "abbe_number": null, "onset_of_direct_absorption_at_1_per_μm_eV": 2.95, "onset_above_band_gap_eV": 0.8, "onset_of_direct_absorption_at_10_per_μm_eV": 3.49, "direct_absorption_at_589_nm_per_μm": 0, "efficiency_of_an_ideal_solar_cell_0.5_μm_thick_by_direct_absorption_percent": 12.1}, "structure": {"cell": {"a": 12.272, "c": 3.739}, "sites": [["Ti", "8h", 0.0366, 0.3563, 0], ["Sn", "8h", 0.3261, 0.3611, 0], ["O", "8h", 0.0541, 0.7581, 0], ["O", "8h", 0.1055, 0.5233, 0], ["O", "8h", 0.1697, 0.2898, 0]], "relaxed_in": "r²SCAN+rVV10", "starting_structure": "a guess, made by putting other elements into another crystal's structure, and relaxing or resizing it with learned potentials"}, "ground_state": {"method": "r²SCAN+rVV10", "program": "dft", "energy_above_hull_meV_per_atom": 55, "magnetic_order": "none"}, "notes_on_the_results": {"notes": ["Every transition is moved up by 0.74 eV, which makes the least direct gap 2.16 eV, as in HSE06. That is also its band gap.", "The transition across r²SCAN+rVV10's least direct gap, at the zone-boundary point k = (1, 0, 0), is weak: its Kane energy 2|p|²/m is 0.32 eV, as a mean over polarisations (0.00 across c and 0.95 along c). The first transition at that point whose mean Kane energy is 1 eV or more lies 1.38 eV higher.", "Direct absorption that is under 1 per μm, but can still matter in a thick piece, begins at the least direct gap of 2.16 eV.", "Some polarisation reaches 1 per μm at 2.17 eV, and each has done so by 2.93 eV. But they don't all reach it at once until 3.10 eV. By axis, it is first reached at 2.92 eV across c and 2.17 eV along c.", "Up to 9 eV, the mean ε₂, smoothed, has peaks of 5.0 at 4.2 eV, 8.1 at 6.2 eV, 6.3 at 7.6 eV and 6.6 at 8.6 eV.", "The mean index rises by 0.1057 from 656 to 486 nm, for an Abbe number of 14.4, which doesn't count, since the crystal absorbs at or near those wavelengths.", "Sunlight (AM1.5G) offers 11.4 mA/cm² above the band gap of 2.16 eV, of which a film 500 nm thick on a mirror, with no reflection at its front, absorbs 7.1. With only the radiative loss of a perfect absorber with that gap, a film's efficiency would be 12.1%.", "The remaining notes are on the crystal's structure and ground state.", "Another structure of this formula, one from the Materials Project in space group R-3, lies 28 meV per atom below the crystal."]}, "run_times": {"this_property": ["HSE06 single point with band energies (20 atoms, 81 k-points, bands at 6 k-points): 81 s on 16 vCPUs (AMD EPYC).", "r²SCAN+rVV10 single point with independent-particle optics, 2 runs (20 atoms, 81 k-points): 32 s (1 k-point for the optics, 46 empty bands) and 11 min (81 empty bands) on 4 vCPUs (AMD EPYC).", "Together these used 66 vCPU-minutes."]}}